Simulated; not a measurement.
{"formula": "Ru4Rh4Pt", "space_group": "I4/mmm", "property": "plasma frequency and Fermi velocity", "method": {"name": "r²SCAN", "program": "The DFT code and BoltzTraP2 26.3.1", "known_error": "In our tests on 28 metals, its plasma frequencies missed the measured ones by 13% in the median and were mostly too high, most of all in the magnets Fe and FeSn, at 1.7 and 2.6 times the measured."}, "notes": ["BoltzTraP2 interpolated the bands from 7650 irreducible k-points. The sums over the Fermi surface are at 300 K, without spin–orbit coupling. The plasma frequency is Drude's, unscreened. All electrons are taken to have one mean free path λ, which isn't calculated. Correlations that make electrons heavier are left out."], "structure": {"cell": {"a": 8.086, "c": 3.798}, "sites": [["Ru", "8i", 0.342, 0, 0], ["Rh", "8h", 0.3299, 0.3299, 0], ["Pt", "2a", 0, 0, 0]], "relaxed_in": "r²SCAN", "starting_structure": "a calculated one from the Alexandria database"}, "values": {"plasma_frequency_eV": 5.8, "rms_fermi_velocity_1e5_m_per_s": 4.41, "resistivity_times_mean_free_path_1e-16_ohm_m2": 7.24, "lowest_plasma_frequency_eV": 5.53, "highest_plasma_frequency_eV": 6.3, "resistivity_times_mean_free_path_along_best_axis_1e-16_ohm_m2": 5.94, "resistivity_times_mean_free_path_along_worst_axis_1e-16_ohm_m2": 8.14}, "ground_state": {"method": "r²SCAN", "program": "dft", "energy_above_hull_meV_per_atom": 9, "magnetic_order": "none"}, "notes_on_the_results": {"notes": ["The plasma frequency is 5.53 eV in the ab plane and 6.30 along c, with a root mean square of 5.80. On their own k-mesh, these sums have 0.91 states per eV and atom at the Fermi level.", "The resistivity times λ is 8.14 × 10⁻¹⁶ Ω m² in the ab plane and 5.94 along c, with a harmonic mean of 7.24."]}, "run_times": {"this_property": ["r²SCAN single point with band energies, 2 runs (9 atoms, 375 k-points): 21 s (bands at 78 k-points) and 23 s (bands at 159 k-points) on 4 vCPUs (AMD EPYC).", "r²SCAN single point with band energies, 20 runs (9 atoms, 375 k-points): from 12 s (bands at 430 k-points) to 19 s (bands at 850 k-points) on 16 vCPUs (AMD EPYC), summing to 5.2 min.", "BoltzTraP2, band interpolation and Boltzmann transport, 5 runs (9 atoms): from 9 s (13 bands, 78 irreducible k-points) to 1.8 min (14 bands, 2,730 irreducible k-points) on 4 vCPUs (AMD EPYC), summing to 2.7 min.", "BoltzTraP2, band interpolation and Boltzmann transport (9 atoms, 14 bands, 7,650 irreducible k-points): 5.0 min on 32 vCPUs (AMD EPYC).", "Together these used 4.3 vCPU-hours."]}}